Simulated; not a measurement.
{"formula": "FrSnSe3", "space_group": "P-1", "property": "relaxed structure and formation energy", "method": {"name": "r²SCAN+rVV10", "program": "dft", "known_error": "On compounds with a large volume per atom in our tests, it missed measured formation enthalpies by 0.06 eV per atom and volumes by 1.7% on average."}, "notes": ["The values with spin–orbit coupling rest on a further run, with no atom moved. All the others leave it out.", "The hull is built from a list of measured and predicted phases of these elements, in the same method. Most of those were relaxed by a learned potential and then loosely by DFT, which in a few left the potential's cell as it was.", "A label such as Se1 counts that element's sites, in the structure's order.", "Nearly all the compounds of Fr from which the hull is built are copies of like elements' compounds, so a missing competing phase is likelier than usual.", "Francium has no stable isotope, so this crystal is radioactive.", "The gap in r²SCAN+rVV10 is typically 20 to 30% too narrow, by our tests."], "values": {"formation_energy_eV_per_atom": -0.795, "energy_above_hull_meV_per_atom": 0, "band_gap_eV": 1.39, "gap_is_direct": false, "least_direct_gap_eV": 1.6, "density_g_per_cm3": 5.56, "volume_Å3_per_atom": 34.56, "magnetic_order": "none", "formation_energy_with_spin_orbit_eV_per_atom": -0.794, "band_gap_with_spin_orbit_eV": 1.38, "least_direct_gap_with_spin_orbit_eV": 1.58, "dimensions_of_bonding": 3, "is_polar": false, "nearest_neighbours_Å": {"Se–Se": 2.4, "Sn–Se": 2.54, "Fr–Se": 3.68}, "neighbours": {"Fr": "10 Se at 3.68 to 4.53 Å and 2 Sn at 4.40 and 4.42 Å [1 more Se at 4.70 Å]", "Sn": "5 Se at 2.54 to 2.77 Å [distorted SnSe₅ trigonal bipyramid]", "Se1": "1 Se at 2.40 Å, 1 Sn at 2.61 Å (Se–Se–Sn 102°) and 4 Fr (3 at 3.73 to 3.92 and 1 at 4.53 Å)", "Se2": "2 Sn at 2.56 and 2.71 Å (93° apart) and 3 Fr (1 at 3.68, 1 at 3.69 and 1 at 4.01 Å)", "Se3": "2 Sn at 2.54 and 2.77 Å (88° apart) and 3 Fr (1 at 3.75, 1 at 3.82 and 1 at 4.38 Å)"}, "shortest_distances_of_other_pairs_Å": {"Sn–Sn": 3.68}, "lowest_mixture_of_other_formulas": [{"formula": "Fr4Sn2Se7", "space_group": "C2/c", "share_of_atoms": 0.65, "formation_energy_eV_per_atom": -0.989, "structure_is_by_analogy": true}, {"formula": "SnSe2", "space_group": "P-3m1", "share_of_atoms": 0.3, "formation_energy_eV_per_atom": -0.443, "structure_is_from": "the Materials Project"}, {"formula": "Se", "share_of_atoms": 0.05}], "energy_above_that_mixture_meV_per_atom": -19}, "structure": {"cell": {"a": 7.167, "b": 8.089, "c": 7.2, "alpha": 92.15, "beta": 109.47, "gamma": 115.9}, "sites": [["Fr", "2i", 0.229, 0.3745, 0.1818], ["Sn", "2i", 0.2235, 0.9274, 0.513], ["Se", "2i", 0.184, 0.6122, 0.619], ["Se", "2i", 0.2229, 0.2038, 0.697], ["Se", "2i", 0.3413, 0.9543, 0.2143]], "relaxed_in": "r²SCAN+rVV10", "before_relaxation": {"source": "a guess, made by putting other elements into another crystal's structure, with its cell estimated from like compounds, by learned potentials and a fit to DFT's volumes", "space_group": "P-1", "cell": {"a": 7.192, "b": 8.083, "c": 8.104, "alpha": 102.54, "beta": 106.62, "gamma": 113.69}, "sites": [["Fr", "2i", 0.2252, 0.3478, 0.1908], ["Sn", "2i", 0.2214, 0.9289, 0.5087], ["Se", "2i", 0.1881, 0.6325, 0.6073], ["Se", "2i", 0.2247, 0.2289, 0.7046], ["Se", "2i", 0.3343, 0.9233, 0.2348]]}}, "notes_on_the_results": {"notes": ["DFT reaches this structure both by itself and after a learned potential has taken the relaxation's first steps. No distortion of lower symmetry was looked for, except any that an order of spins or orbitals brings, so the crystal may be unstable against one.", "Through its 5 Se, Sn shares edges with 2 Sn. That count leaves out Fr.", "The formation energy is relative to bcc Fr (a calculated form, as the solid has never been made), grey Sn and trigonal Se.", "Another structure of this formula, one built by analogy with a form of CsSnSe₃, in space group P-1 too, lies 4 meV per atom above the crystal, which counts as a tie, and its volume is about 5% larger.", "No moments survive from a start with parallel spins.", "The band gap is indirect, from the zone-boundary point k = (0.5, 0, −0.5) to the zone-boundary point k = (0, 0, 0.5). The least direct gap lies at the zone-boundary point k = (0, 0, 0.5). Here k is in the reciprocal axes of the conventional cell."]}, "run_times": {"relaxation_and_ground_state": ["The learned potential PET-MAD, first guess at the structure, which DFT may not use (10 atoms): 11 s on 4 vCPUs (AMD EPYC).", "r²SCAN+rVV10 single point, 3 runs (10 atoms): from 42 s (144 k-points) to 52 s (36 k-points, spin-polarised) on 16 vCPUs (Intel Xeon), summing to 2.3 min.", "r²SCAN+rVV10 single point (10 atoms, 3×3×3 k-mesh): 55 s on 4 vCPUs (Intel Xeon).", "r²SCAN+rVV10 relaxation, 4 runs (10 atoms): from 30 s (3×3×3 k-mesh, 5 steps) to 5.2 min (36 k-points, 18 steps) on 16 vCPUs, summing to 11 min.", "r²SCAN+rVV10 single point with band energies, 2 runs (10 atoms, 36 k-points): 28 s (bands at 45 k-points) and 39 s (bands at 146 k-points) on 16 vCPUs (Intel Xeon).", "r²SCAN+rVV10 single point with band energies (10 atoms, 36 k-points, bands at 15 k-points): 68 s on 4 vCPUs (Intel Xeon).", "r²SCAN+rVV10+SOC single point with band energies (10 atoms, 3×3×3 k-mesh, bands at 13 k-points): 2.3 min on 16 vCPUs (Intel Xeon).", "Together these used 4.5 vCPU-hours."]}}